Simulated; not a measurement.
{"formula": "SrBe13", "space_group": "Fm-3c", "property": "surface energy and work function", "of": {"face": "(1 1 0)", "termination": "Be, with 2 Be at 0.81 Å beneath it as cut"}, "method": {"name": "r²SCAN on a slab", "program": "dft", "known_error": "In our r²SCAN tests, work functions were 0.2 eV too low on average and up to 0.7 (37 faces of 16 crystals), and five elements' mean surface energies within 21% of measurement; compounds' are untested."}, "notes": ["The surface stress is rough: in our test on one face of a metal, it went from 0.8 to 1.9 N/m with the mesh and the thickness.", "The cut isn't flat, but goes round some atoms.", "The cut breaks 41.7 Be–Be (2.24 to 2.33 Å) and 31.3 Sr–Be (3.08 Å) bonds per nm², for the two new faces together.", "The slab is bare and stoichiometric. A learned potential (PET-OMat) chose its cut and starting positions, from which r²SCAN relaxed it. A reconstruction may have been missed, and no other thickness was tried."], "structure": {"cell": {"a": 10.411}, "sites": [["Sr", "8a", 0.25, 0.25, 0.25], ["Be", "8b", 0, 0, 0], ["Be", "96i", 0, 0.11, 0.1755]], "relaxed_in": "r²SCAN", "starting_structure": "a calculated one from the Materials Project", "slab": {"atoms": 84, "thickness_A": 11.0, "surface_cell": {"a": 7.36, "b": 10.41, "gamma": 90.0}}}, "values": {"surface_energy_J_per_m2": 2.09, "work_function_eV": 4.43, "tensile_surface_stress_averaged_over_directions_N_per_m": 0.5, "outer_atoms_move_out_from_slab_middle_A": {"Be": -0.25}}, "ground_state": {"method": "r²SCAN", "program": "dft", "energy_above_hull_meV_per_atom": 0, "magnetic_order": "none"}, "run_times": {"this_property": ["The learned potential PET-OMat, first guess at the structure, which DFT may not use (28 atoms): 8 s on 4 vCPUs (AMD EPYC).", "The learned potential PET-OMat, screening and relaxations of candidate slabs, 4 runs: from 79 s (at most 112 atoms, 1 face) to 5.8 min (at most 112 atoms, 4 faces) on 16 vCPUs (AMD EPYC), summing to 16 min.", "r²SCAN relaxation in a fixed cell, 5 runs (cell with vacuum): from 15 s (56 atoms, 25 k-points, 3 steps) to 79 s (112 atoms, 15 k-points, 6 steps) on 16 vCPUs (AMD EPYC), summing to 2.9 min.", "r²SCAN single point, 9 runs: from 20 s (56 atoms, 64 k-points, cell with vacuum) to 99 s (56 atoms, 440 k-points) on 16 vCPUs (AMD EPYC), summing to 6.3 min.", "Together these used 6.7 vCPU-hours.", "These runs were for 5 cuts of its faces together."]}}